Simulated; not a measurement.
{"formula": "SrNiC2", "space_group": "Amm2", "property": "Seebeck coefficient against doping and temperature", "of": {"carriers": "holes"}, "method": {"name": "Boltzmann equation at a constant relaxation time, on r²SCAN's bands with spin–orbit coupling", "program": "The DFT code and BoltzTraP2 26.3.1", "known_error": "In our tests on six undoped semimetals at 300 K, it had the wrong sign in four, and missed the measured coefficients by 9 to 177 μV/K. In later tests with the DFT code on ScAs and WSi₂, whose bands overlap by over 1 eV, it had the right signs, and missed their small coefficients by up to 7 μV/K. In our tests on 18 doped crystals with gaps under 1 eV in r²SCAN, it missed 76 measured coefficients by 24 μV/K in the median, and nine in ten by under 100."}, "notes": ["BoltzTraP2 interpolated the bands from 390 k-points that symmetry leaves distinct, and misses further points near the edges by about 1 meV.", "Each mass is that of one parabolic band with as many holes and the same conductivity or Seebeck coefficient. Those are of the holes alone, and count the undoped crystal's own among them.", "The values without an axis are for grains of all orientations side by side.", "While one sign of carrier conducts, the coefficient depends on how the relaxation time changes with energy, and not on its length. The second set of values has scattering in proportion to the density of states, which in doped crystals missed measurements by more, nearly always falling short, and sometimes had the wrong sign.", "Doping only moves the Fermi level in the static crystal's bands, which is crude at 10²¹ per cm³. Phonon drag and polarons are left out, and whether the crystal can be so doped or so heated isn't calculated.", "The remaining notes are on the crystal's structure and ground state.", "In an intermetallic compound, boride, carbide or silicide of a transition metal, the gap in r²SCAN can be too wide as well as too narrow."], "caution": "Some of these results are doubtful; see the notes after them.", "structure": {"cell": {"a": 4.01, "b": 4.573, "c": 6.119}, "sites": [["Sr", "2a", 0, 0, 0], ["Ni", "2b", 0.5, 0, 0.3805], ["C", "4e", 0.5, 0.1452, 0.6871]], "relaxed_in": "r²SCAN", "starting_structure": "a calculated one from the Alexandria database"}, "values": {"net_doping_per_cm3": [1e+18, 1e+19, 1e+20, 1e+21], "seebeck_coefficient_microvolt_per_K": {"300 K": [0, 205, 168, 68], "600 K": [-39, -17, 144, 123], "900 K": [-40, -34, 29, 153]}, "seebeck_coefficient_with_scattering_by_density_of_states_microvolt_per_K": {"300 K": [86, 196, 102, 30], "600 K": [1, 15, 99, 59], "900 K": [-33, -29, 9, 79]}, "seebeck_coefficient_by_axis_microvolt_per_K": {"a": {"300 K": [-268, -21, 157, 52], "600 K": [-247, -238, -79, 84], "900 K": [-237, -236, -214, 44]}, "b": {"300 K": [-70, 165, 159, 76], "600 K": [-119, -97, 94, 140], "900 K": [-105, -99, -34, 173]}, "c": {"300 K": [239, 297, 172, 68], "600 K": [207, 216, 237, 124], "900 K": [208, 210, 223, 163]}}, "conductivity_over_relaxation_time_1e18_per_ohm_m_s": {"300 K": [0.24, 0.33, 2.2, 18], "600 K": [2.2, 2.2, 2.8, 17], "900 K": [6.2, 6.2, 6.3, 17]}, "conductivity_over_relaxation_time_by_axis_1e18_per_ohm_m_s": {"a": {"300 K": [0.23, 0.19, 0.89, 6.4], "600 K": [2.3, 2.2, 1.6, 5.4], "900 K": [6.6, 6.5, 5.4, 5.0]}, "b": {"300 K": [0.18, 0.22, 1.4, 11], "600 K": [1.8, 1.8, 1.9, 11], "900 K": [5.4, 5.4, 5.1, 12]}, "c": {"300 K": [0.31, 0.57, 4.4, 37], "600 K": [2.6, 2.7, 5.0, 35], "900 K": [6.7, 6.8, 8.4, 34]}}, "undoped_seebeck_coefficient_microvolt_per_K": {"300 K": -35, "600 K": -41, "900 K": -41}, "undoped_seebeck_coefficient_with_scattering_by_density_of_states_microvolt_per_K": {"300 K": 60, "600 K": -1, "900 K": -34}, "undoped_seebeck_coefficient_by_axis_microvolt_per_K": {"a": {"300 K": -288, "600 K": -248, "900 K": -237}, "b": {"300 K": -104, "600 K": -121, "900 K": -106}, "c": {"300 K": 219, "600 K": 206, "900 K": 208}}, "undoped_conductivity_over_relaxation_time_1e18_per_ohm_m_s": {"300 K": 0.24, "600 K": 2.2, "900 K": 6.2}, "undoped_conductivity_over_relaxation_time_by_axis_1e18_per_ohm_m_s": {"a": {"300 K": 0.24, "600 K": 2.3, "900 K": 6.7}, "b": {"300 K": 0.18, "600 K": 1.8, "900 K": 5.4}, "c": {"300 K": 0.29, "600 K": 2.6, "900 K": 6.7}}, "undoped_carriers_of_each_sign_per_cm3": {"300 K": 4.9e+18, "600 K": 5.1e+19, "900 K": 1.5e+20}, "fermi_level_below_the_valence_band_top_eV": {"300 K": [-0.05, -0.03, 0.04, 0.19], "600 K": [-0.05, -0.05, 0.0, 0.17], "900 K": [-0.05, -0.05, -0.02, 0.14]}, "conductivity_mass_in_electron_masses": {"300 K": [1.2, 1.2, 1.3, 1.6], "600 K": [1.4, 1.4, 1.4, 1.6], "900 K": [1.6, 1.6, 1.6, 1.7]}, "seebeck_mass_in_electron_masses": {"300 K": [1.5, 1.5, 1.6, 2.3], "600 K": [1.9, 1.9, 1.9, 2.3], "900 K": [2.2, 2.2, 2.2, 2.4]}, "highest_power_factor_over_relaxation_time_1e10_W_per_m_K2_s": {"300 K": 8.3, "600 K": 26, "900 K": 39}, "doping_at_that_power_factor_per_cm3": {"300 K": 8e+20, "600 K": 1e+21, "900 K": 1e+21}, "seebeck_coefficient_at_that_power_factor_microvolt_per_K": {"300 K": 77, "600 K": 123, "900 K": 153}, "with_a_coefficient_of_at_least_100_microvolt_per_K": {"highest_power_factor_over_relaxation_time_1e10_W_per_m_K2_s": {"300 K": 7.8}, "doping_at_that_power_factor_per_cm3": {"300 K": 4e+20}, "seebeck_coefficient_at_that_power_factor_microvolt_per_K": {"300 K": 101}}, "gap_of_these_bands_eV": 0.13}, "ground_state": {"method": "r²SCAN", "program": "dft", "energy_above_hull_meV_per_atom": 0, "magnetic_order": "none"}, "notes_on_the_results": {"notes": ["The undoped crystal's own electrons and holes change the coefficient by 10 μV/K or more up to 10¹⁹ per cm³ at 300 K, up to 10²⁰ at 600 K and up to 10²¹ at 900 K, and the second set's often at heavier doping and lower temperature too. Those values, of which some even have their sign reversed, hang on the gap, and on giving electrons and holes the same relaxation time. r²SCAN usually makes a gap too narrow. HSE06 gives these bands a gap of 0.51 eV.", "The bands have a gap of 0.13 eV, against a gap of 0.18 eV without spin–orbit coupling. A narrow gap or an overlap can change much with the method, and these results with it.", "Within 0.3 eV of their top, the valence bands have maxima at a point near k = (0.5, 0.12, 0) (2 valleys, in one spin–orbit branch). Here k is in the reciprocal axes of the conventional cell. Valleys with a barrier of under 15 meV between them count as one. Where the coupling parts the spins, a valley that is named for a point may lie beside it.", "The undoped values hang on the gap, and the coefficient above all on the assumption that electrons and holes have the same relaxation time. At 300 K the two sets disagree even in its sign, so the bands alone don't settle it.", "The highest power factor is sought among the dopings of 10¹⁷ to 10²¹ per cm³ that give the coefficient the carriers' own sign, and leave the Fermi level within 0.5 eV of the gap. At 600 and 900 K it is still rising at one of those limits. At 300 K its coefficient is under 100 μV/K in size, so the carriers' own conduction of heat would leave a poor thermoelectric."]}, "run_times": {"this_property": ["r²SCAN+SOC single point with band energies, 2 runs (4 atoms, 384 k-points): 7 s (bands at 231 k-points) and 10 s (bands at 123 k-points) on 16 vCPUs (AMD EPYC).", "r²SCAN+SOC single point with band energies (4 atoms, 384 k-points, bands at 76 k-points): 14 s on 4 vCPUs (AMD EPYC).", "BoltzTraP2, band interpolation and Boltzmann transport (4 atoms, 8 bands, 390 irreducible k-points): 11 s on 4 vCPUs (AMD EPYC).", "BoltzTraP2, band interpolation and search for valleys (4 atoms, 8 bands, 390 irreducible k-points): 6 s on 4 vCPUs (AMD EPYC).", "Together these used 6.6 vCPU-minutes."]}}